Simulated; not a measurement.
{"formula": "MgPd2Si2", "space_group": "Fmmm", "property": "relaxed structure and formation energy", "method": {"name": "r²SCAN", "program": "dft", "known_error": "On alloys and other crystals with few anions or none in our tests, it missed measured formation enthalpies by 0.05 eV per atom and volumes by 1.5% on average. Its competing phases and elements may have used any of our builds. Put on one zero, their energies agreed within 0.13 meV per atom in nine of ten, but about one magnetic run in fifty ended in another state."}, "notes": ["A learned potential took the relaxation's first steps, and DFT finished it. No distortion of lower symmetry was looked for, except any that an order of spins or orbitals brings, so the crystal may be unstable against one.", "The hull is built from a list of measured and predicted phases of these elements, in the same method. Most of those were relaxed by a learned potential and then loosely by DFT, which in a few left the potential's cell as it was.", "In our tests the cohesive energies of 22 transition metals missed by 0.4 eV per atom on average, and a compound carries its elements' errors in proportion.", "The states at the Fermi level are averaged over about 0.1 eV.", "The formation energy is relative to hcp Mg, fcc Pd (ferromagnetic in r²SCAN, unlike the real metal; the moments lower that metal by about 10 meV per Pd atom) and diamond Si."], "values": {"formation_energy_eV_per_atom": -0.494, "energy_above_hull_meV_per_atom": 67, "cohesive_energy_eV_per_atom": 4.34, "band_gap_eV": 0.0, "states_at_fermi_level_per_eV_per_atom": 0.34, "unenhanced_sommerfeld_coefficient_mJ_per_K2_per_mol_of_atoms": 0.81, "density_g_per_cm3": 5.96, "volume_Å3_per_atom": 16.34, "magnetic_order": "none", "dimensions_of_bonding": 3, "is_polar": false, "nearest_neighbours_Å": {"Si–Si": 2.26, "Pd–Si": 2.43, "Mg–Si": 3.03}, "neighbours": {"Mg": "8 Si (4 at 3.03 and 4 at 3.20 Å) and 8 Pd at 3.18 Å [2 more Si at 3.72 Å]", "Pd": "4 Si at 2.43 Å, 4 Pd (2 at 2.82 and 2 at 2.99 Å) and 4 Mg at 3.18 Å", "Si": "1 Si at 2.26 Å, 4 Pd at 2.43 Å and 4 Mg (2 at 3.03 and 2 at 3.20 Å) [1 more Mg at 3.72 Å]"}, "lowest_mixture_of_other_formulas": [{"formula": "Mg4Pd7Si6", "space_group": "Im-3m", "share_of_atoms": 0.85, "formation_energy_eV_per_atom": -0.599, "structure_is_by_analogy": true}, {"formula": "Pd2Si", "space_group": "P-62m", "share_of_atoms": 0.075, "formation_energy_eV_per_atom": -0.683, "structure_is_from": "the Materials Project"}, {"formula": "Si", "share_of_atoms": 0.075}], "energy_above_that_mixture_meV_per_atom": 67}, "structure": {"cell": {"a": 5.63, "b": 5.983, "c": 9.698}, "sites": [["Mg", "4a", 0, 0, 0], ["Pd", "8f", 0.25, 0.25, 0.25], ["Si", "8i", 0, 0, 0.3834]], "relaxed_in": "r²SCAN", "before_relaxation": {"source": "a calculated one from the Alexandria database", "space_group": "Fmmm", "cell": {"a": 5.831, "b": 6.061, "c": 9.488}, "sites": [["Mg", "4a", 0, 0, 0], ["Pd", "8f", 0.25, 0.25, 0.25], ["Si", "8i", 0, 0, 0.3804]]}}, "notes_on_the_results": {"notes": ["Another structure of this formula, one built by analogy with a form of CaPd₂Si₂, in space group I4/mmm, lies 1 meV per atom above the crystal, which counts as a tie, and has nearly the same volume.", "No lower state came from starting with parallel spins."]}, "run_times": {"relaxation_and_ground_state": ["The learned potential PET-MAD, first guess at the structure, which DFT may not use (5 atoms): 11 s on 4 vCPUs (AMD EPYC).", "r²SCAN single point, 5 runs (5 atoms): from 6 s (400 k-points, light settings) to 11 s (400 k-points, spin-polarised, light settings) on 4 vCPUs (AMD EPYC), summing to 45 s.", "r²SCAN relaxation (5 atoms, 512 k-points, 8 steps): 18 s on 4 vCPUs (AMD EPYC).", "r²SCAN relaxation (5 atoms, 1,125 k-points, 6 steps): 10 s on 16 vCPUs (AMD EPYC).", "r²SCAN single point with band energies (5 atoms, 512 k-points, bands at 450 k-points): 18 s on 4 vCPUs (AMD EPYC).", "Together these used 8.8 vCPU-minutes."]}}